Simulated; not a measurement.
{"fragment": "CH3C(CH)O", "formula": "C3H4O", "face": "Ir(111)", "about": "Part of a network of reactions for the thermal atomic layer deposition of Ir on itself. The slab was cut from the crystal at rev-vdW-DF2's lattice (a = 3.859 Å), and is 11.1 Å thick, with its lowest 67% of atoms held. In rev-vdW-DF2's tests of this slab with Cl, CO and an adatom, a finer k-mesh than the energies' moved an energy of adsorption by up to 0.02 eV (1.0%), a wider cell (where the site was the same) by 0.05 eV (2.3%), and more held layers by 0.06 eV (2.9%), where the percentages are of those energies' mean size.", "method": "Plane-wave PAW DFT. rev-vdW-DF2 made the structures and vibrations, from starts that learned potentials proposed, and r²SCAN+rVV10, optB88-vdW and RPBE are single points on those structures. optB88-vdW is close kin to rev-vdW-DF2, so their agreement shows little, and RPBE has no dispersion, so it binds large fragments too weakly. A star marks what is adsorbed. Each fragment is alone in its cell on a clean face, where a film that grows is crowded and rough. Energies are electronic, with no zero-point energy unless they say so. The slab is Ir96, with its lowest 64 atoms held, in a cell of 1.03 nm² by 30 Å, with a dipole correction. Its k-mesh is 2×2 shifted for structures and 3×3 shifted for energies, which are extrapolated from a Gaussian smearing of 0.2 eV. Each energy had a search for lower electronic states. rev-vdW-DF2's also tested for a magnet, and the other methods have spin only where it found one. Free molecules and solids were relaxed in rev-vdW-DF2 too, in cells and meshes of their own, and each method has one cutoff for them and the slab. Atoms count as bonded within 1.22 times the sum of their covalent radii plus 0.1 Å, and hollows of different stacking aren't told apart. Wavenumbers are with the slab held still, so by the reduced mass the stretch of a bond to one of its atoms is too low, by up to about half where that atom is much the lighter.", "search": "The learned potential PET-MAD relaxed 56 starts, which were made by docking it at random sites. It then tried 32 changes to the lowest. Another learned potential relaxed 96 more starts. DFT relaxed 2 of the proposed structures.", "known_errors": ["Against 9 binding energies of H, O and small molecules on Ru, Rh and Ir, derived from measurements, the mean absolute error was 0.33 eV (29% of the mean size) in rev-vdW-DF2, 0.49 (43%) in r²SCAN+rVV10, 0.33 (29%) in optB88-vdW and 0.29 (25%) in RPBE. In rev-vdW-DF2, all of them were too strong. RPBE's error is mostly that of NH₃ and two alkanes, which it binds too weakly or not at all. In rev-vdW-DF2, 7 differences between them of over 0.2 eV (0.61 on average) were 25% off, and 100% had the right sign. So rev-vdW-DF2 missed our pass mark (0.2 eV and 25%, with differences under 50% off and 85% right in sign). Trends between faces are barely tested. No measured case had a halogen, a precursor or a large ligand, or was on Mo or a compound.", "A random 75 early fragments were searched again, about three times as hard and from another seed. In rev-vdW-DF2 that found a state over 0.1 eV lower (3% of a mean formation energy) in 6 of them, by at most 0.8 eV. The larger ones among them had had about 50 to 65 starts on PET-MAD, where later ones have 112."], "first_starts_that_became_something_else_on_PET-MAD": {"CH3C(C)O* + H*": 5}, "formation_energy_eV": {"reaction": "3 CH4(g) + H2O(g) → CH3C(CH)O* + 5 H2(g)", "rev-vdW-DF2": 2.19, "r²SCAN+rVV10": 2.37, "optB88-vdW": 2.17, "RPBE": 3.47, "range": "1.30 eV, 51% of their mean size (0.20 eV without RPBE)", "signs": "agree"}, "in_rev-vdW-DF2": {"bonded": "C to 2 Ir; O to 1 Ir", "bonds_to_the_slab_Å": {"C1–Ir(s)": [2.11, 2.12], "O8–Ir(s)": [2.08]}, "own_bonds_Å": {"C1–H2": 1.1, "C1–C3": 1.44, "C3–C4": 1.5, "C4–H5": 1.09, "C4–H6": 1.1, "C4–H7": 1.1, "C3–O8": 1.27}, "bader_charge_e": -0.35, "bader_charges_e": {"C1": -0.27, "H2": 0.03, "C3": 0.78, "C4": 0.01, "H5": 0.04, "H6": 0.04, "H7": 0.04, "O8": -1.04}, "work_function_eV": {"clean": 5.75, "with_it": 4.8}, "d_band_centre_of_the_bonded_atoms_when_clean_eV": -2.13, "largest_move_of_a_slab_atom_Å": 0.1, "wavenumbers_cm-1": "59 93 133 195 268 311 318 552 587 660 840 895 962 993 1157 1279 1341 1399 1417 1471 2951 2967 3006 3061", "poses_and_their_eV_above_it_on_the_structures_mesh": [["C to 2 Ir; O to 1 Ir", 0.0], ["C to 2 Ir; C to 1 Ir; O to 2 Ir", 0.87]], "structure_Å": "C1 0.00 0.00 1.72; H2 0.00 -0.94 2.29; C3 0.00 1.16 2.58; C4 0.01 1.00 4.06; H5 0.06 1.98 4.56; H6 -0.91 0.47 4.38; H7 0.86 0.38 4.37; O8 0.01 2.35 2.12; Ir(s) 1.36 0.08 0.10; Ir(s) -1.37 0.08 0.10; Ir(s) -0.01 2.50 0.05"}, "run_times": ["a search for a fragment's poses with the learned potential PET-MAD (104 atoms): 380 s on 16 vCPUs (AMD EPYC).", "relaxations with a learned potential, and not DFT (104 atoms): 14 s on one shared H100.", "rev-vdW-DF2 relaxation of a slab, 3 runs (96 to 104 atoms): 58 to 170 s each on 16 vCPUs (AMD EPYC).", "rev-vdW-DF2 single point on a slab, with a search for lower electronic states, 3 runs (96 to 104 atoms): 37 to 460 s each on 16 vCPUs (AMD EPYC).", "r²SCAN+rVV10 single point on a slab, with a search for lower electronic states, 2 runs (96 to 104 atoms): 246 to 276 s each on 16 vCPUs (AMD EPYC).", "optB88-vdW single point on a slab, with a search for lower electronic states, 2 runs (96 to 104 atoms): 70 to 88 s each on 16 vCPUs (AMD EPYC).", "RPBE single point on a slab, with a search for lower electronic states, 2 runs (96 to 104 atoms): 52 to 60 s each on 16 vCPUs (AMD EPYC).", "rev-vdW-DF2 force constants of an adsorbate by finite differences in the DFT code, 2 runs (104 atoms): 559 to 737 s each on 16 vCPUs (AMD EPYC)."]}